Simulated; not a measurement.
{"material": "amorphous SiO₂/largely crystalline HfO₂ with an oxide layer of 75% Nd and 25% In", "family": "dipole layers between amorphous silica and largely crystalline hafnia", "design": {"dopant": "In", "codopant": "Nd", "share": 75}, "added_cations_1e14_per_cm2": {"In": 1.81, "Nd": 5.44}, "method": "Learned potentials made this structure. NEP89 quenched the two films, and PET-MAD relaxed them, and then, with every mass set to 25 u, melted the middle of the stack at 5000 K, held it at 3200 K for 4.5 ps, cooled it to 1400 K in 9 ps and then to 100 K, and relaxed it. r²SCAN in our DFT code at 500 eV (PAW, Γ point, dipole correction) then relaxed it for up to 12 steps, towards 0.12 eV/Å. Atoms tagged 0 stayed where the potentials put them, and those tagged 2 moved as one body. The undoped stacks' and crystalline oxides' values were calculated beforehand in our DFT code, with the same PAW files. A threshold shift is the vacuum step of a blank, which is the same stack with a layer of HfO₂, less this stack's. The learned potential is poor for open 4f shells, so it melted La in place of Nd, and only the DFT relaxation tells the two apart. There Nd is trivalent, with its 4f electrons held in the core, so their levels are left out of the gap.", "check_against_measurements": "This method missed its check: for six elements, differences between mean shifts were 0.32 V off, where 0.25 was allowed and predicting no change gives 0.44. That supports a large change's direction, and not its size. The other quantities are unchecked. No measured shift was compared for In. No measured shift was compared for Nd.", "limits": "There is no silicon channel, gate metal or fixed charge, and the layer was put at the interface by hand. The potentials have no explicit long-range electrostatics. PET-MAD's energies favour large dipoles more than r²SCAN's do, so it probably exaggerates differences between layers. The slab's free faces can set its gap. The melt's height is fixed by an assumed volume for each oxide, which the added thickness mostly repeats.", "note": "This is one small glass. Its step scatters from glass to glass by 0.6 to 1.2 V, depending on the layer, so only the mean of many is a prediction. A state's shares are as our DFT code divides it among the atoms, and another division would give other shares.", "caution": "Some of these results are doubtful; see the notes after them.", "zero_of_the_shifts": "The blank only adds HfO₂ to HfO₂, which should shift nothing, yet its vacuum step lies 0.26 ± 0.05 V from that of the stack with no layer, for an unknown cause. So the zero of these shifts is unsure by about that much, and those from the blank were mostly more negative than the measured ones.", "threshold_shift_of_all_cells_V": {"mean": -0.506, "standard_error": 0.07, "cells": 128, "mean_from_the_stack_with_no_layer": -0.242}, "r2SCAN": {"vacuum_step_hafnia_less_silica_eV": -1.043, "slab_gap_eV": 4.123, "highest_filled_state_shares": {"O": 0.95, "Si": 0.0, "Hf": 0.01, "Nd": 0.03, "In": 0.02}, "lowest_empty_state_shares": {"O": 0.55, "Si": 0.01, "Hf": 0.24, "Nd": 0.03, "In": 0.18}, "threshold_shift_V": 0.077, "largest_force_left_eV_per_angstrom": 0.113, "dopants": {"In": {"effective_coordination_number": 5.0, "oxygen_bond_angstrom": 2.126, "share_of_its_oxygens_on_Si": 0.0, "share_of_its_oxygens_on_Hf": 0.82}, "Nd": {"effective_coordination_number": 5.32, "oxygen_bond_angstrom": 2.397, "share_of_its_oxygens_on_Si": 0.61, "share_of_its_oxygens_on_Hf": 0.43}}, "Si_O_Si_bridges": 41, "oxygens_on_one_Si": 14, "O_O_bonds": 0}, "HSE06_on_that_structure": {"vacuum_step_hafnia_less_silica_eV": -1.123, "slab_gap_eV": 5.173}, "structure_from_the_learned_potentials": {"cell_angstrom": [10.5, 10.5, 29.0], "elements": "O Si Si Si O O O Si O O O O O O O Si O O Si Si O O Si O O Si O O Si O Si O Si O Si O O O Si O O O O O Si Si O O O Si O O O O Si O O Si O O O O O Si O Si O Si Si Si O O O O Hf O O O Hf Hf O Hf O Hf Hf O O Hf O O O O Hf O O O O Hf Hf O O O Hf O O Hf O O O O Hf O Hf Hf O O Hf Hf Hf O O O O O O O O O Hf O O Hf Hf Hf Hf O O O O Hf O O O O Nd O O O O Nd O O O O O In Nd In O Nd Nd O O Nd", "tags": "00010101100101010011101101110001011110000001000010010101011110101100010112121211111222221212111212222222112122211212121121221211112122121122211111111111111111111111", "positions_angstrom": [[7.743, 0.365, 5.414], [9.655, 6.299, 8.033], [7.18, 1.645, 6.289], [8.406, 6.303, 10.858], [1.966, 5.513, 5.616], [2.878, 4.104, 9.577], [10.245, 7.582, 7.248], [2.17, 9.447, 10.185], [0.929, 10.402, 10.656], [6.762, 8.245, 5.219], [7.498, 1.3, 7.867], [9.335, 1.463, 9.96], [8.402, 5.485, 7.382], [7.136, 5.316, 10.664], [0.429, 5.288, 7.954], [10.239, 8.673, 16.569], [3.124, 0.401, 6.64], [3.268, 7.054, 7.378], [2.141, 7.19, 12.274], [3.696, 5.146, 10.52], [6.817, 3.714, 12.816], [9.973, 4.476, 5.662], [6.222, 4.974, 12.007], [2.898, 8.145, 13.323], [5.882, 6.712, 7.207], [10.378, 5.391, 13.185], [7.939, 7.752, 11.344], [7.293, 9.988, 9.943], [1.796, 0.036, 7.51], [5.55, 1.588, 6.09], [4.544, 6.226, 7.965], [1.82, 8.051, 10.912], [3.195, 3.532, 8.057], [9.286, 6.585, 9.553], [1.009, 2.598, 12.47], [10.315, 1.691, 13.141], [0.826, 4.152, 12.84], [1.057, 1.199, 8.405], [6.973, 10.341, 8.416], [4.412, 6.795, 5.08], [4.245, 4.676, 7.582], [9.366, 8.758, 5.228], [4.045, 2.17, 8.165], [4.809, 4.349, 11.413], [7.913, 9.271, 5.808], [8.308, 4.665, 5.985], [7.144, 5.593, 5.181], [2.264, 9.379, 8.556], [2.392, 2.022, 13.072], [2.872, 6.86, 5.8], [5.365, 10.351, 8.058], [4.468, 6.271, 9.59], [7.734, 9.245, 7.457], [5.602, 1.26, 11.557], [6.051, 6.814, 5.595], [1.035, 2.48, 10.843], [7.751, 3.126, 5.959], [7.293, 9.204, 11.385], [8.467, 2.466, 18.003], [4.21, 0.078, 13.354], [9.576, 5.115, 14.554], [1.903, 3.441, 7.045], [0.778, 6.743, 13.067], [0.908, 4.65, 6.522], [2.821, 5.858, 11.668], [4.76, 10.419, 11.823], [0.64, 10.018, 6.539], [0.274, 8.526, 6.048], [4.538, 0.976, 7.208], [0.398, 1.3, 9.912], [1.712, 7.989, 5.41], [3.509, 10.108, 10.822], [8.831, 7.699, 19.749], [2.165, 5.799, 22.099], [9.909, 2.264, 19.599], [10.138, 2.304, 21.892], [6.025, 5.786, 18.282], [2.166, 9.3, 22.102], [7.333, 4.061, 18.59], [2.01, 3.958, 18.644], [8.762, 7.909, 16.746], [9.918, 5.759, 19.766], [2.579, 10.421, 15.6], [3.631, 9.298, 23.499], [6.296, 0.555, 22.397], [7.411, 2.306, 22.1], [4.883, 5.804, 21.915], [6.296, 7.553, 22.397], [0.656, 0.607, 20.245], [4.926, 0.552, 23.872], [7.138, 4.335, 16.282], [7.742, 4.055, 23.916], [9.96, 9.526, 19.79], [6.098, 4.152, 20.283], [0.797, 3.997, 20.272], [7.408, 9.305, 22.102], [5.206, 0.332, 16.716], [3.631, 2.298, 23.499], [8.888, 2.303, 23.48], [10.18, 7.554, 23.846], [7.74, 0.556, 23.915], [10.136, 5.803, 21.892], [3.63, 5.798, 23.497], [4.883, 9.304, 21.916], [0.861, 7.678, 20.058], [3.383, 0.531, 17.259], [2.483, 7.548, 23.915], [6.916, 8.808, 14.563], [2.483, 4.048, 23.915], [4.926, 7.55, 23.872], [1.051, 0.549, 22.38], [3.138, 2.167, 18.387], [2.077, 7.356, 18.422], [1.051, 4.048, 22.377], [10.425, 9.63, 17.872], [2.483, 0.548, 23.92], [7.465, 7.395, 18.364], [8.888, 5.802, 23.479], [4.666, 5.741, 19.829], [3.453, 4.148, 20.095], [10.182, 4.05, 23.848], [8.551, 0.46, 19.553], [10.179, 0.553, 23.848], [4.926, 4.052, 23.873], [3.582, 7.442, 19.9], [4.884, 2.305, 21.916], [5.61, 0.491, 20.053], [6.123, 7.465, 20.235], [4.915, 9.077, 19.749], [0.867, 5.694, 18.383], [2.166, 2.297, 22.101], [8.217, 10.221, 14.558], [1.05, 7.55, 22.377], [8.887, 9.303, 23.48], [7.005, 0.737, 18.054], [7.41, 5.804, 22.1], [1.134, 7.826, 16.671], [8.807, 3.987, 20.042], [7.741, 7.553, 23.914], [6.296, 4.054, 22.398], [10.136, 9.303, 21.892], [3.336, 9.368, 18.373], [5.982, 2.504, 18.219], [8.59, 5.669, 18.223], [7.536, 6.464, 14.783], [9.238, 5.589, 12.035], [8.184, 10.088, 12.399], [7.599, 1.573, 14.114], [5.491, 6.87, 15.839], [4.707, 2.519, 13.641], [6.092, 6.203, 13.01], [8.061, 0.474, 16.409], [3.343, 5.645, 17.974], [4.097, 3.529, 15.49], [0.545, 2.735, 18.027], [4.968, 5.004, 16.492], [4.642, 8.793, 14.937], [4.66, 2.42, 19.846], [5.732, 9.101, 11.806], [8.787, 2.92, 15.648], [1.594, 10.309, 13.624], [10.108, 9.461, 15.094], [6.435, 9.161, 18.331], [7.967, 1.91, 11.719]]}, "structure_after_r2SCAN": {"cell_angstrom": [10.5, 10.5, 29.0], "elements": "O Si Si Si O O O Si O O O O O O O Si O O Si Si O O Si O O Si O O Si O Si O Si O Si O O O Si O O O O O Si Si O O O Si O O O O Si O O Si O O O O O Si O Si O Si Si Si O O O O Hf O O O Hf Hf O Hf O Hf Hf O O Hf O O O O Hf O O O O Hf Hf O O O Hf O O Hf O O O O Hf O Hf Hf O O Hf Hf Hf O O O O O O O O O Hf O O Hf Hf Hf Hf O O O O Hf O O O O Nd O O O O Nd O O O O O In Nd In O Nd Nd O O Nd", "tags": "00010101100101010011101101110001011110000001000010010101011110101100010112121211111222221212111212222222112122211212121121221211112122121122211111111111111111111111", "positions_angstrom": [[7.743, 0.365, 5.414], [9.655, 6.299, 8.033], [7.18, 1.645, 6.289], [8.42, 6.262, 10.821], [1.966, 5.513, 5.616], [2.834, 4.122, 9.555], [10.245, 7.582, 7.248], [2.197, 9.466, 10.169], [1.056, 10.518, 10.706], [6.762, 8.245, 5.219], [7.498, 1.3, 7.867], [9.334, 1.371, 9.922], [8.402, 5.485, 7.382], [7.078, 5.387, 10.58], [0.429, 5.288, 7.954], [10.147, 8.665, 16.237], [3.124, 0.401, 6.64], [3.268, 7.054, 7.378], [2.047, 7.219, 12.233], [3.638, 5.174, 10.494], [6.776, 3.627, 12.61], [9.973, 4.476, 5.662], [6.185, 4.938, 11.901], [2.786, 8.193, 13.276], [5.882, 6.712, 7.207], [10.335, 5.349, 13.07], [8.069, 7.677, 11.518], [7.364, 9.847, 9.886], [1.796, 0.036, 7.51], [5.55, 1.588, 6.09], [4.544, 6.226, 7.965], [1.726, 8.105, 10.89], [3.195, 3.532, 8.057], [9.233, 6.682, 9.51], [1.004, 2.645, 12.401], [10.287, 1.745, 13.037], [0.907, 4.165, 12.924], [1.057, 1.199, 8.405], [6.973, 10.341, 8.416], [4.412, 6.795, 5.08], [4.245, 4.676, 7.582], [9.366, 8.758, 5.228], [4.045, 2.17, 8.165], [4.738, 4.335, 11.361], [7.913, 9.271, 5.808], [8.308, 4.665, 5.985], [7.144, 5.593, 5.181], [2.264, 9.379, 8.556], [2.387, 1.966, 12.881], [2.872, 6.86, 5.8], [5.365, 10.351, 8.058], [4.441, 6.289, 9.586], [7.734, 9.245, 7.457], [5.703, 1.171, 11.366], [6.051, 6.814, 5.595], [0.928, 2.617, 10.77], [7.751, 3.126, 5.959], [7.373, 9.125, 11.354], [8.183, 2.524, 17.74], [4.286, 0.083, 13.199], [9.414, 5.121, 14.371], [1.903, 3.441, 7.045], [0.653, 6.754, 12.954], [0.908, 4.65, 6.522], [2.769, 5.905, 11.631], [4.855, 10.342, 11.692], [0.64, 10.018, 6.539], [0.274, 8.526, 6.048], [4.538, 0.976, 7.208], [0.399, 1.339, 9.899], [1.712, 7.989, 5.41], [3.605, 10.014, 10.713], [8.548, 7.794, 19.392], [1.876, 5.874, 21.753], [9.659, 2.36, 19.26], [9.849, 2.379, 21.547], [5.748, 5.815, 17.993], [1.877, 9.375, 21.756], [7.062, 4.137, 18.273], [1.724, 4.065, 18.272], [8.633, 7.98, 16.391], [9.629, 5.87, 19.432], [2.445, 10.467, 15.337], [3.343, 9.373, 23.154], [6.007, 0.63, 22.052], [7.122, 2.381, 21.754], [4.595, 5.879, 21.569], [6.007, 7.628, 22.052], [0.394, 0.697, 19.903], [4.638, 0.627, 23.526], [6.979, 4.415, 15.993], [7.453, 4.13, 23.57], [9.725, 9.582, 19.46], [5.801, 4.21, 19.956], [0.524, 4.038, 19.908], [7.12, 9.38, 21.757], [5.061, 0.392, 16.342], [3.343, 2.373, 23.154], [8.6, 2.378, 23.134], [9.892, 7.629, 23.501], [7.451, 0.631, 23.569], [9.848, 5.878, 21.546], [3.342, 5.873, 23.151], [4.594, 9.379, 21.57], [0.587, 7.733, 19.776], [3.241, 0.662, 16.92], [2.195, 7.623, 23.57], [6.782, 8.838, 14.377], [2.195, 4.124, 23.569], [4.638, 7.625, 23.527], [0.763, 0.624, 22.034], [2.827, 2.264, 18.048], [1.8, 7.455, 18.101], [0.763, 4.123, 22.032], [10.411, 9.534, 17.597], [2.194, 0.623, 23.574], [7.155, 7.461, 18.033], [8.6, 5.877, 23.134], [4.368, 5.811, 19.487], [3.149, 4.234, 19.743], [9.893, 4.125, 23.502], [8.32, 0.493, 19.219], [9.89, 0.628, 23.502], [4.638, 4.127, 23.528], [3.312, 7.535, 19.545], [4.596, 2.38, 21.571], [5.346, 0.574, 19.714], [5.856, 7.531, 19.881], [4.66, 9.156, 19.41], [0.586, 5.813, 18.074], [1.877, 2.372, 21.756], [8.108, 10.217, 14.451], [0.762, 7.624, 22.032], [8.598, 9.378, 23.134], [6.766, 0.812, 17.763], [7.122, 5.879, 21.755], [1.009, 7.771, 16.241], [8.536, 4.083, 19.715], [7.453, 7.628, 23.568], [6.007, 4.129, 22.052], [9.848, 9.378, 21.547], [3.162, 9.476, 17.996], [5.697, 2.577, 17.882], [8.308, 5.766, 17.899], [7.437, 6.511, 14.667], [9.33, 5.343, 11.782], [8.228, 10.094, 12.319], [7.53, 1.582, 13.996], [5.434, 6.986, 15.753], [4.7, 2.454, 13.378], [6.035, 6.118, 12.948], [7.996, 0.485, 16.272], [3.065, 5.735, 17.618], [4.006, 3.533, 15.177], [0.215, 2.887, 17.608], [4.763, 5.085, 16.132], [4.544, 8.896, 14.826], [4.366, 2.508, 19.503], [5.796, 9.005, 11.706], [8.667, 2.978, 15.469], [1.459, 10.325, 13.388], [10.054, 9.531, 14.814], [6.192, 9.245, 18.005], [7.98, 1.853, 11.667]]}, "notes_on_the_results": {"known_limit": "Where our DFT code holds a lanthanide's 4f shell in the core, it uses pslibrary's PAW files with an added f projector. That projector was set by agreement with VASP, so a repeat in VASP isn't wholly independent. "}, "run_times": ["melt and quench of 2 cells with the learned potential PET-MAD, 64 runs (164 atoms): 2,383 to 6,488 s each on 4 vCPUs (AMD EPYC, Intel Xeon).", "r²SCAN relaxation in our DFT code, 128 runs (164 atoms): 178 to 1,226 s each on 16 vCPUs (AMD EPYC, Intel Xeon).", "HSE06 single point in our DFT code, 4 runs (164 atoms): 500 to 1,017 s each on 16 vCPUs (AMD EPYC, Intel Xeon)."]}